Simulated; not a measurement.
{"formula": "AuCl5", "space_group": "Cmcm", "property": "effective masses", "method": {"name": "r²SCAN+rVV10 without spin–orbit coupling or phonons, as the bare bands' conductivity masses, averaged over each edge's carriers at 300 K", "program": "The DFT code and BoltzTraP2 26.3.1", "known_error": "We have no test on the edges of a gap that may lie between d levels, whose masses depend strongly on the functional."}, "notes": ["A carrier's mass is the harmonic mean over directions.", "The distance to the next band is the least at one k-point, among the states within 0.1 eV of the edge.", "Spin–orbit coupling on its heavy atoms can change the masses markedly.", "Values are capped at 50 mₑ. A heavier mass is only rough, and the interpolation's noise can make it far too light.", "Coordinates of k are in the reciprocal axes of the conventional cell.", "The remaining notes are on the crystal's structure and ground state.", "DFT overbinds the Cl₃⁻ ion. In our test of the free ion, Cl⁻ and Cl₂ bind by 1.07 eV in CCSD(T), but by 1.50 in r²SCAN and 1.29 in HSE06. So a crystal that holds it can seem more stable than it is, by about that difference for each ion. In our tests on three salts of Br₃⁻ and I₃⁻, which are measured from the solid halogens, r²SCAN and HSE06 differed by under 0.1 eV, against 0.6 to 0.7 for those of F₃⁻."], "caution": "Some of these results are doubtful; see the notes after them.", "structure": {"cell": {"a": 7.637, "b": 7.601, "c": 11.152}, "sites": [["Au", "4c", 0, 0.2822, 0.25], ["Cl", "4a", 0, 0, 0], ["Cl", "8f", 0, 0.2918, 0.0435], ["Cl", "8g", 0.2, 0.7725, 0.25]], "relaxed_in": "r²SCAN+rVV10", "starting_structure": "a calculated one from the Open Quantum Materials Database"}, "values": {"electron_mass_mₑ": 0.56, "electron_masses_by_direction_mₑ": {"along a": 0.24, "along c": 0.9, "along b": 8.3}, "electron_density_of_states_mass_mₑ": 1.6, "effective_density_of_conduction_states_at_300_K_per_cm3": 4.9e+19, "conduction_bottom_at": "zone-boundary point k = (1, 0, 0)", "distance_to_the_next_conduction_band_eV": 0.29, "hole_mass_mₑ": 2.1, "hole_masses_by_direction_mₑ": {"along a": 1.2, "along b": 1.8, "along c": "over 50"}, "hole_density_of_states_mass_mₑ": 3.4, "effective_density_of_valence_states_at_300_K_per_cm3": 1.6e+20, "valence_top_at": "zone-boundary point k = (1, 0, 0)", "distance_to_the_next_valence_band_eV": 0.0}, "ground_state": {"method": "r²SCAN+rVV10", "program": "dft", "energy_above_hull_meV_per_atom": 65, "magnetic_order": "none"}, "notes_on_the_results": {"notes": ["Holes, whose edge lies at the zone-boundary point k = (1, 0, 0): 1.19 mₑ along a, 1.76 along b and 55 along c, with a harmonic mean of 2.11. Their density-of-states mass, with all bands and valleys, is 3.40 mₑ. At the edge's own wavevector, the next band lies 0.03 eV lower. Among the states within 0.1 eV of the edge, that vertical distance falls to zero.", "The gap of these bands, 0.87 eV, is well under HSE06's with spin–orbit coupling, 1.89, so a light band's mass is probably too light.", "The remaining notes are on the crystal's structure and ground state.", "The crystal's relaxation began in space group Cmc2_1 with 12 atoms in the primitive cell, and ended within 0.03 Å of the higher symmetry of space group Cmcm.", "In our tests on compounds of Rh, Ir, Pd, Pt or Au with oxygen or a halogen, so narrow a gap in r²SCAN+rVV10 was typically 45 to 65% narrower than HSE06's, which may itself be too wide."]}, "run_times": {"this_property": ["r²SCAN+rVV10 single point with band energies, 6 runs (12 atoms, 64 k-points): from 7 s (bands at 40 k-points) to 37 s (bands at 320 k-points) on 16 vCPUs, summing to 2.5 min.", "r²SCAN+rVV10 single point with band energies (12 atoms, 64 k-points, bands at 1 k-point): 15 s on 4 vCPUs (Intel Xeon).", "BoltzTraP2, band interpolation and Boltzmann transport (12 atoms, 6 bands, 477 irreducible k-points): 13 s on 4 vCPUs (Intel Xeon).", "Together these used 42 vCPU-minutes."]}}